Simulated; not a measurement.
{"formula": "YbOBr", "space_group": "P4/nmm", "property": "lattice thermal conductivity", "of": {"temperature_K": 300}, "method": {"name": "the phonons' Boltzmann equation with three-phonon, four-phonon and isotope scattering but none by spins, and wave-like tunnelling between branches, on forces from r²SCAN+rVV10", "program": "The DFT code, phono3py 4.13 and FourPhonon 1.3, with our own scripts for the force constants", "known_error": "In our test of r²SCAN+rVV10 near 300 K on 14 crystals of layers or chains, and none of molecules, it was typically a factor of 1.4 from the measured value, and mostly too high. None of those was a metal or a magnet, or held hydrogen."}, "notes": ["The conductivity is a mean over directions, for the perfect lattice as it is at 0 K, whether or not that survives to this temperature.", "The force constants were fitted to the forces in 108 randomly displaced supercells, without the long-range forces of Born charges, for which the crystal's gap in r²SCAN+rVV10 is too narrow.", "Across weak bonds the value is the least sure: in three layered crystals, other random supercells moved it by 11 to 24%, and the ratio of the best direction to the worst by up to 37%.", "The forces are those of the ferromagnetic state that was calculated, at 0 K. Heat that the spins carry is left out, and so is their scattering of phonons. That scattering would lower the lattice's part, above all where the spins are disordered. In our test at 300 K, MnF₂, MnO and MnTe, and NiO and Fe₂O₃ with a U, came out at 0.7 to 1.4 times their measured conductivities, but Cr₂O₃ at 3.4 times.", "The strongest bonds set the cubic forces' share, which says little of a loosely held atom.", "The carriers' medians are weighted by the heat that each mode carries, and that of the free path needn't be the product of the other two. These medians follow whichever modes still carry the heat, so more scattering can raise them.", "The carriers' speed along a direction is only its part that way, and the figures that name no direction are of the mean.", "Branches are counted from the lowest at each wavevector.", "The phonons' mesh has 2,023 wavevectors, and a listed mode's share of the heat is that of all its equivalent wavevectors together. The modes nearest Γ also stand for the longer waves that the mesh misses, so their shares, and those of the lowest frequencies, depend on the mesh.", "Tunnelling between branches is in the conductivity, and is left out of the shares of the heat and of the medians.", "The grains' walls are taken to scatter every phonon. The values by axis within one grain include tunnelling.", "The heat capacity and the diffusivity too are the vibrations' alone.", "Wavevectors q are in the reciprocal axes of the conventional cell.", "The values leave out spin–orbit coupling.", "The remaining notes are on the crystal's structure and ground state.", "r²SCAN binds trivalent Yb too weakly, by about 0.6 eV for each Yb atom beyond its usual error, and divalent YbCl₂ by 0.4, in our tests against measurement. It also puts Yb's filled 4f levels too high, which narrows the gap of a compound of divalent Yb or closes it.", "The ground state's two gaps alone don't show whether spin–orbit coupling has inverted the bands.", "Beside the open 4f shell of trivalent Ce, Eu or Yb, the gap in r²SCAN+rVV10 usually opens at the 4f levels, and was 4 to 8 times too narrow in our tests on five oxides.", "r²SCAN+rVV10 can choose the wrong magnetic order, or give one to a crystal that really has none."], "caution": "Some of these results are doubtful; see the notes after them.", "values": {"conductivity_W_per_m_K": 5.9, "conductivity_by_axis_W_per_m_K": {"a": 8.6, "b": 8.6, "c": 0.64}, "isotopically_pure_conductivity_W_per_m_K": 6.0, "conductivity_in_100_nm_grains_W_per_m_K": 4.7, "conductivity_by_axis_within_one_100_nm_grain_W_per_m_K": {"a": 6.9, "b": 6.9, "c": 0.43}, "frequency_below_which_heat_is_carried_in_100_nm_grains_cm-1": {"50%": 87, "90%": 443}, "percent_of_heat_by_the_lowest_three_branches_in_100_nm_grains": 49, "lattice_thermal_diffusivity_mm2_per_s": 3.2, "isochoric_heat_capacity_MJ_per_m3_K": 1.86, "heat_carriers": {"median_free_path_nm": 11, "median_speed_km_per_s": 2.2, "median_lifetime_ps": 6.0, "percent_of_heat_capacity_that_carries_half_the_heat": 7.3}, "heat_carriers_along_the_best_direction": {"median_speed_km_per_s": 1.8, "median_lifetime_ps": 5.9, "percent_of_heat_capacity_that_carries_half_the_heat": 4.8}, "heat_carriers_along_the_worst_direction": {"median_speed_km_per_s": 0.76, "median_lifetime_ps": 28, "percent_of_heat_capacity_that_carries_half_the_heat": 0.19}, "frequency_below_which_heat_is_carried_cm-1": {"50%": 75, "90%": 434}, "percent_of_heat_by_frequency_cm-1": {"0 to 50": 33, "50 to 100": 34, "100 to 150": 11, "150 to 200": 2, "200 to 250": 0, "250 to 300": 0, "300 to 350": 0, "350 to 400": 3, "400 to 450": 9, "450 to 500": 4, "over 500": 3}, "percent_of_heat_by_branch": {"1": 14, "2": 19, "3": 23, "4": 6, "5": 6, "6": 3, "7 to 18": 29}, "modes_that_carry_the_most_heat": [{"branch": 3, "at": "q = (1/17, 0, 1/7)", "equivalent_wavevectors": 8, "frequency_cm-1": 25, "speed_km_per_s": 4.1, "lifetime_ps": 35, "percent_of_heat": 2.2}, {"branch": 3, "at": "q = (1/17, 0, 0)", "equivalent_wavevectors": 4, "frequency_cm-1": 24, "speed_km_per_s": 4.4, "lifetime_ps": 52, "percent_of_heat": 2.2}, {"branch": 2, "at": "q = (1/17, 1/17, 1/7)", "equivalent_wavevectors": 8, "frequency_cm-1": 23, "speed_km_per_s": 2.7, "lifetime_ps": 47, "percent_of_heat": 1.1}, {"branch": 2, "at": "q = (1/17, 1/17, 0)", "equivalent_wavevectors": 4, "frequency_cm-1": 21, "speed_km_per_s": 2.8, "lifetime_ps": 73, "percent_of_heat": 1.1}, {"branch": 3, "at": "q = (1/17, 1/17, 1/7)", "equivalent_wavevectors": 8, "frequency_cm-1": 32, "speed_km_per_s": 3.7, "lifetime_ps": 23, "percent_of_heat": 1.1}, {"branch": 2, "at": "q = (2/17, 1/17, 1/7)", "equivalent_wavevectors": 16, "frequency_cm-1": 32, "speed_km_per_s": 2.6, "lifetime_ps": 24, "percent_of_heat": 0.9}, {"branch": 2, "at": "q = (1/17, 0, 1/7)", "equivalent_wavevectors": 8, "frequency_cm-1": 15, "speed_km_per_s": 2.2, "lifetime_ps": 50, "percent_of_heat": 0.9}, {"branch": 2, "at": "q = (1/17, 0, 0)", "equivalent_wavevectors": 4, "frequency_cm-1": 13, "speed_km_per_s": 2.4, "lifetime_ps": 76, "percent_of_heat": 0.9}], "heat_capacity_weighted_anharmonic_linewidth_percent_of_frequency": 1.7, "cubic_forces_at_classical_thermal_displacements_percent_of_harmonic": 15, "four_phonon_percent_of_heat_carrying_phonons_scattering": 14, "tunnelling_percent_of_conductivity": 2}, "structure": {"origin_choice": 2, "cell": {"a": 3.746, "c": 8.318}, "sites": [["Yb", "2c", 0.25, 0.25, 0.1362], ["O", "2a", 0.75, 0.25, 0], ["Br", "2c", 0.25, 0.25, 0.6687]], "relaxed_in": "r²SCAN+rVV10", "starting_structure": "a measured one from the Crystallography Open Database"}, "ground_state": {"method": "r²SCAN+rVV10", "program": "dft", "energy_above_hull_meV_per_atom": 5, "magnetic_order": "ferromagnetic", "kind_of_order_is_decided_in_this_method": false}, "notes_on_the_results": {"notes": ["The conductivity would be 23% higher without four-phonon scattering, and 9% lower in the relaxation-time approximation.", "Our own correction for the longest sound waves, which phono3py's mesh samples poorly, gives 5% of the conductivity.", "By the fitted force constants, the lowest optical mode at Γ is 66 cm⁻¹, moving the atoms mostly perpendicular to c, with 70% of its kinetic energy on Br and 29% on Yb; and the lowest mode of the waves that double the cell, at Z, is 20 cm⁻¹, moving the atoms mostly perpendicular to c, with 77% of its kinetic energy on Yb and 16% on Br. Under 40 cm⁻¹ the fit can be off by tens of cm⁻¹, and can hide a weak instability. A mode can be low because its atoms are heavy, so these shares needn't show which atom is held most loosely.", "In its harmonic spectrum, by frozen waves, a mode at Γ or on the zone's boundary is too soft, beside the calculation's noise, to be sure of its frequency or that it's real.", "The remaining notes are on the crystal's structure and ground state.", "The crystal lies 5 meV per atom above another structure of this formula, one built by analogy with a form of YbOCl, in space group R-3m.", "The magnetic order is undecided, since the lowest states are too close to rank with confidence."]}, "run_times": {"this_property": ["Drawing of randomly displaced supercells: 1 s on 4 vCPUs (AMD EPYC).", "r²SCAN+rVV10 single point, 112 runs (spin-polarised): from 23 s (18 atoms, 45 k-points) to 2.0 min (30 atoms, 4×4×4 k-mesh) on 16 vCPUs, summing to 1.7 h.", "phono3py and FourPhonon, phonon Boltzmann transport with three-phonon scattering and randomly sampled four-phonon processes, after a fit of force constants to given forces (6 atoms, 2,023 three-phonon q-points): 4.2 min on 16 vCPUs (AMD EPYC).", "Together these used 28 vCPU-hours."]}}